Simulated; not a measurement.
{"formula": "Fe3O2(BO3)", "space_group": "Pnma", "property": "electric field gradients and quadrupole couplings", "method": {"name": "r²SCAN+U (U = 2.5 eV on Fe)", "program": "dft", "known_error": "In our tests on 74 crystals, none a known magnet or with a U, 83 quadrupole couplings lay typically 10% from the measured ones, but small ones can be far off, and in four salts with nearly degenerate d orbitals Fe's Mössbauer splittings were mostly 1.6 to 3 times too large."}, "notes": ["The gradients are for atoms at rest. Vzz is the tensor's principal value of largest size. A coupling is the size of eQVzz/h, for the isotope's tabulated quadrupole moment Q (Stone, IAEA, INDC(NDS)-0833, 2021). A site's number counts its element's sites in the structure's order.", "The remaining notes are on the crystal's structure and ground state.", "In our tests on oxides, the gap in r²SCAN with a U missed measured ones by 0.5 eV on average, and was about as often too wide as too narrow.", "r²SCAN+U can choose the wrong magnetic order, or give one to a crystal that really has none."], "caution": "Some of these results are doubtful; see the notes after them.", "structure": {"cell": {"a": 12.278, "b": 6.187, "c": 9.483}, "sites": [["Fe", "4a", 0, 0, 0], ["Fe", "4c", 0.0027, 0.25, 0.4877], ["Fe", "4c", 0.1097, 0.25, 0.2502], ["Fe", "4c", 0.3854, 0.25, 0.7397], ["Fe", "8d", 0.2266, 0.5035, 0.4997], ["B", "4c", 0.1371, 0.25, 0.7636], ["B", "4c", 0.3602, 0.25, 0.2702], ["O", "4c", 0.0417, 0.25, 0.8402], ["O", "4c", 0.137, 0.25, 0.6188], ["O", "4c", 0.2349, 0.25, 0.8357], ["O", "4c", 0.2627, 0.25, 0.3422], ["O", "4c", 0.3612, 0.25, 0.1252], ["O", "4c", 0.457, 0.25, 0.3437], ["O", "8d", 0.0789, 0.5103, 0.3884], ["O", "8d", 0.1406, -0.0025, 0.1122]], "relaxed_in": "r²SCAN+U (U = 2.5 eV on Fe)", "starting_structure": "a calculated one from the Materials Project"}, "values": {"sites": {"Fe1": {"Vzz_1e21_V_per_m2": 12.9, "asymmetry": 0.21}, "Fe2": {"Vzz_1e21_V_per_m2": 7.62, "asymmetry": 0.46}, "Fe3": {"Vzz_1e21_V_per_m2": 6.81, "asymmetry": 0.16}, "Fe4": {"Vzz_1e21_V_per_m2": -3.77, "asymmetry": 0.62}, "Fe5": {"Vzz_1e21_V_per_m2": 12.6, "asymmetry": 0.06}, "B1": {"Vzz_1e21_V_per_m2": 2.64, "asymmetry": 0.03, "Vzz_axis": "along b", "isotope": "11B", "quadrupole_coupling_size_MHz": 2.59, "highest_NQR_line_MHz": 1.3}, "B2": {"Vzz_1e21_V_per_m2": 2.66, "asymmetry": 0.01, "Vzz_axis": "along b", "isotope": "11B", "quadrupole_coupling_size_MHz": 2.61, "highest_NQR_line_MHz": 1.31}, "O1": {"Vzz_1e21_V_per_m2": 5.45, "asymmetry": 0.39, "isotope": "17O", "quadrupole_coupling_size_MHz": 3.37, "highest_NQR_line_MHz": 0.984}, "O2": {"Vzz_1e21_V_per_m2": 5.65, "asymmetry": 0.58, "isotope": "17O", "quadrupole_coupling_size_MHz": 3.5, "highest_NQR_line_MHz": 0.99}, "O3": {"Vzz_1e21_V_per_m2": 5.26, "asymmetry": 0.32, "isotope": "17O", "quadrupole_coupling_size_MHz": 3.26, "highest_NQR_line_MHz": 0.959}, "O4": {"Vzz_1e21_V_per_m2": 5.45, "asymmetry": 0.54, "isotope": "17O", "quadrupole_coupling_size_MHz": 3.37, "highest_NQR_line_MHz": 0.962}, "O5": {"Vzz_1e21_V_per_m2": 5.24, "asymmetry": 0.43, "isotope": "17O", "quadrupole_coupling_size_MHz": 3.24, "highest_NQR_line_MHz": 0.941}, "O6": {"Vzz_1e21_V_per_m2": 5.31, "asymmetry": 0.47, "isotope": "17O", "quadrupole_coupling_size_MHz": 3.28, "highest_NQR_line_MHz": 0.947}, "O7": {"Vzz_1e21_V_per_m2": 3.37, "asymmetry": 1.0, "isotope": "17O", "quadrupole_coupling_size_MHz": 2.09, "highest_NQR_line_MHz": 0.552}, "O8": {"Vzz_1e21_V_per_m2": -0.91, "asymmetry": 0.87, "isotope": "17O", "quadrupole_coupling_size_MHz": 0.566, "highest_NQR_line_MHz": 0.153}}}, "ground_state": {"method": "r²SCAN+U", "program": "dft", "energy_above_hull_meV_per_atom": 0, "magnetic_order": "antiferromagnetic"}, "notes_on_the_results": {"notes": ["By Löwdin's projections, B1's p orbital along the axis of Vzz holds 0.54 electrons, and the two across it 0.64 each on average; B2's p orbital along the axis of Vzz holds 0.54 electrons, and the two across it 0.64 each on average. These counts move charge from anions to cations, so they compare only between sites with like neighbours, and to about 0.03 electron. In our tests an imbalance of under 0.2 electron followed the gradient poorly.", "The gradients are those of the magnetic state, whose order, uneven filling of the orbitals or slight distortion can give a site a gradient or an asymmetry that the structure's symmetry forbids. Where it makes a site's atoms differ, the largest is given. Vzz runs from +5.10 to +5.26 at O3 and from −0.91 to −0.87 at O8. An NQR line leaves out the hyperfine field of that order, which would split it.", "Where the asymmetry is near 1, Vzz's sign and axis say little.", "The remaining notes are on the crystal's structure and ground state.", "The lowest calculated mixture of competing phases rests on the fitted energy of Fe, with which that metal's compounds are usually off by 0.1 eV for each of its atoms, and seldom by over 0.3. Alloys and other metal-rich compounds of Fe are left out in r²SCAN+U, and one of them might lower the mixture.", "In rougher runs, whose k-points may differ, another magnetic order lies only 1.0 meV per Fe above the one that is given, and has a gap in r²SCAN+U that is about 0.4 eV wider.", "The electrons with a U may settle in several states, and this is the lowest that a search found in this cell."]}, "run_times": {"this_property": ["r²SCAN+U single point with electric field gradients (144 atoms, 30 k-points, spin-polarised): 30 min on 32 vCPUs (Intel Xeon).", "r²SCAN+U single point (144 atoms, 30 k-points, spin-polarised): 33 min on 32 vCPUs (Intel Xeon).", "Together these used 34 vCPU-hours."]}}